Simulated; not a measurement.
{"formula": "BaMn2(P2O7)2", "space_group": "P-1", "property": "band gap", "method": {"name": "HSE06, without phonons or spin–orbit coupling", "program": "dft", "known_error": "In our tests on 44 magnetic insulators of 3d metals, HSE06 missed the measured gap, mostly an edge of absorption, by 0.7 eV on average, and was usually too wide."}, "notes": ["Excitations within a partly filled d shell can absorb light far below this gap.", "Coordinates of k are in the reciprocal axes of the conventional cell.", "The remaining notes are on the crystal's structure and ground state.", "r²SCAN+U can choose the wrong magnetic order, or give one to a crystal that really has none."], "values": {"band_gap_eV": 3.13, "gap_type": "indirect", "valence_top_at": "zone-boundary point k = (0.5, −0.5, 0)", "conduction_bottom_at": "Γ", "least_direct_gap_eV": 3.27, "least_direct_gap_at": "Γ", "sizes_of_the_largest_moments_within_atomic_spheres_μB": {"Mn": 3.36}}, "structure": {"cell": {"a": 6.038, "b": 6.101, "c": 8.196, "alpha": 96.87, "beta": 100.2, "gamma": 105.08}, "sites": [["Ba", "1a", 0, 0, 0], ["Mn", "2i", 0.3798, 0.6918, 0.2324], ["P", "2i", 0.1764, 0.4697, 0.8028], ["P", "2i", 0.4797, 0.2448, 0.3356], ["O", "2i", 0.0726, 0.6872, 0.269], ["O", "2i", 0.2028, 0.647, 0.9546], ["O", "2i", 0.2558, 0.6036, 0.6566], ["O", "2i", 0.3164, 0.3664, 0.2372], ["O", "2i", 0.3288, 0.3059, 0.836], ["O", "2i", 0.4339, 0.0157, 0.2172], ["O", "2i", 0.4532, 0.2299, 0.5105]], "relaxed_in": "r²SCAN+U (U = 1.7 eV on Mn)", "starting_structure": "a guess, made by putting other elements into another crystal's structure, and relaxing or resizing it with learned potentials"}, "ground_state": {"method": "r²SCAN+U", "program": "dft", "energy_above_hull_meV_per_atom": 0, "band_gap_eV": 1.52, "magnetic_order": "antiferromagnetic"}, "run_times": {"this_property": ["HSE06 single point with band energies (21 atoms, 30 k-points, bands at 7 k-points, spin-polarised): 1.9 min on 16 vCPUs (AMD EPYC)."]}}